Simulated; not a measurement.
{"material": "amorphous SiO₂/largely crystalline HfO₂ with an oxide layer of 50% La and 50% Zr", "family": "dipole layers between amorphous silica and largely crystalline hafnia", "design": {"dopant": "Zr", "codopant": "La", "share": 50}, "added_cations_1e14_per_cm2": {"La": 3.63, "Zr": 3.63}, "method": "Learned potentials made this structure. NEP89 quenched the two films, and PET-MAD relaxed them, and then, with every mass set to 25 u, melted the middle of the stack at 5000 K, held it at 3200 K for 4.5 ps, cooled it to 1400 K in 9 ps and then to 100 K, and relaxed it. r²SCAN at 500 eV (PAW, Γ point, dipole correction) then relaxed it for up to 12 steps, towards 0.12 eV/Å. Atoms tagged 0 stayed where the potentials put them, and those tagged 2 moved as one body. The undoped stacks' and crystalline oxides' values were calculated beforehand in the DFT code, with the same PAW files. A threshold shift is the vacuum step of a blank, which is the same stack with a layer of HfO₂, less this stack's.", "check_against_measurements": "This method missed its check: for six elements, differences between mean shifts were 0.32 V off, where 0.25 was allowed and predicting no change gives 0.44. That supports a large change's direction, and not its size. The other quantities are unchecked. No measured shift was compared for Zr.", "limits": "There is no silicon channel, gate metal or fixed charge, and the layer was put at the interface by hand. The potentials have no explicit long-range electrostatics. PET-MAD's energies favour large dipoles more than r²SCAN's do, so it probably exaggerates differences between layers. The slab's free faces can set its gap. The melt's height is fixed by an assumed volume for each oxide, which the added thickness mostly repeats.", "note": "This is one small glass. Its step scatters from glass to glass by 0.6 to 1.2 V, depending on the layer, so only the mean of many is a prediction. A state's shares are as the DFT code divides it among the atoms, and another division would give other shares.", "zero_of_the_shifts": "The blank only adds HfO₂ to HfO₂, which should shift nothing, yet its vacuum step lies 0.26 ± 0.05 V from that of the stack with no layer, for an unknown cause. So the zero of these shifts is unsure by about that much, and those from the blank were mostly more negative than the measured ones.", "threshold_shift_of_all_cells_V": {"mean": -0.437, "standard_error": 0.067, "cells": 128, "mean_from_the_stack_with_no_layer": -0.173}, "r2SCAN": {"vacuum_step_hafnia_less_silica_eV": -1.45, "slab_gap_eV": 4.12, "highest_filled_state_shares": {"Si": 0.03, "O": 0.93, "Hf": 0.0, "Zr": 0.01, "La": 0.02}, "lowest_empty_state_shares": {"Si": 0.0, "O": 0.41, "Hf": 0.54, "Zr": 0.02, "La": 0.02}, "threshold_shift_V": 0.058, "largest_force_left_eV_per_angstrom": 0.102, "dopants": {"La": {"effective_coordination_number": 5.86, "oxygen_bond_angstrom": 2.44, "share_of_its_oxygens_on_Si": 0.33, "share_of_its_oxygens_on_Hf": 0.67}, "Zr": {"effective_coordination_number": 5.3, "oxygen_bond_angstrom": 2.103, "share_of_its_oxygens_on_Si": 0.4, "share_of_its_oxygens_on_Hf": 0.6}}, "Si_O_Si_bridges": 41, "oxygens_on_one_Si": 14, "O_O_bonds": 0}, "structure_from_the_learned_potentials": {"cell_angstrom": [10.5, 10.5, 29.0], "elements": "Si O O O O O O O O O Si Si O Si O O O O O Si O O Si Si Si O O Si O O O O O Si Si Si Si O O O Si O Si O O Si O Si O O O O O O O Si Si O O Si O Si Si O O Si O O O O O Si Hf Hf O Hf Hf O O O Hf O Hf O O O O O O O O O O O Hf Hf O O O O O O O O O O O Hf O O O Hf O Hf Hf O Hf O O Hf O Hf Hf O O Hf O O Hf O O Hf Hf O Hf O O O Hf O Hf O O Hf O O Zr La O O La Zr La Zr O O O O O O Zr O La O O O", "tags": "0100100000001111101000011001101000111101010101101010101100100110000111101112121222122222222111221122211212211212121112121222111221112121111212211111111111111111111111", "positions_angstrom": [[1.001, 0.464, 6.07], [0.469, 9.08, 10.043], [0.733, 9.462, 5.444], [10.414, 1.648, 5.729], [5.502, 8.636, 12.029], [9.079, 9.995, 8.408], [3.467, 5.588, 7.283], [7.79, 6.24, 5.082], [2.524, 7.428, 5.457], [0.857, 7.606, 7.395], [3.625, 1.691, 6.534], [9.263, 5.832, 5.665], [9.085, 2.993, 15.062], [6.824, 10.279, 15.467], [7.633, 2.505, 10.066], [8.328, 5.554, 14.524], [8.705, 6.622, 11.343], [1.061, 4.887, 7.632], [1.471, 7.973, 12.535], [0.24, 6.236, 8.025], [2.949, 3.075, 7.021], [9.174, 3.035, 7.762], [0.988, 7.881, 5.793], [9.181, 5.429, 10.442], [3.61, 3.014, 10.518], [4.939, 6.402, 5.134], [7.831, 2.153, 5.704], [1.112, 1.339, 11.517], [10.487, 6.024, 9.617], [4.55, 7.909, 7.215], [4.658, 1.93, 9.902], [6.599, 3.22, 7.762], [0.977, 0.293, 7.676], [2.572, 4.368, 7.895], [5.496, 4.505, 12.588], [0.082, 10.365, 9.031], [1.222, 7.136, 13.975], [7.262, 9.137, 10.27], [10.41, 6.859, 5.073], [5.739, 5.988, 12.175], [3.802, 6.824, 6.25], [0.306, 1.703, 12.87], [9.294, 2.764, 6.138], [8.099, 4.883, 9.335], [5.089, 1.95, 5.866], [5.676, 8.688, 10.457], [3.039, 4.066, 9.414], [7.906, 3.385, 8.739], [2.303, 2.35, 11.184], [3.947, 0.714, 7.768], [7.396, 10.389, 16.992], [9.305, 6.053, 7.289], [0.211, 1.1, 10.129], [6.349, 5.993, 7.244], [4.377, 3.747, 11.725], [8.083, 2.955, 11.564], [7.565, 9.588, 8.738], [6.233, 4.165, 5.308], [9.833, 9.523, 12.508], [6.339, 5.727, 5.638], [6.504, 0.295, 8.512], [4.965, 0.602, 9.006], [0.689, 9.152, 11.687], [2.498, 0.951, 5.623], [7.126, 8.416, 7.719], [6.422, 2.822, 6.175], [9.533, 4.225, 5.413], [9.328, 4.029, 11.391], [5.56, 7.338, 9.544], [8.261, 1.555, 12.298], [4.618, 9.795, 9.902], [5.906, 7.376, 7.95], [2.06, 2.504, 19.978], [9.236, 2.47, 19.92], [2.012, 0.958, 16.877], [8.809, 6.995, 23.499], [5.64, 8.099, 19.586], [1.805, 8.249, 21.914], [1.809, 3.579, 18.205], [1.808, 0.274, 22.109], [3.558, 9.661, 22.398], [5.308, 8.249, 21.916], [8.688, 9.383, 19.144], [0.061, 5.845, 23.922], [3.558, 3.038, 23.869], [8.808, 5.522, 22.112], [0.058, 8.285, 23.871], [5.306, 2.999, 21.913], [7.054, 3.037, 23.868], [7.057, 8.288, 23.874], [3.559, 0.598, 23.923], [7.371, 1.24, 14.912], [3.584, 7.549, 19.918], [0.373, 8.056, 15.054], [3.558, 4.41, 22.398], [0.058, 9.66, 22.4], [5.252, 4.375, 14.242], [7.218, 3.396, 19.798], [0.058, 3.037, 23.867], [7.057, 0.598, 23.927], [1.808, 3.0, 21.913], [8.467, 0.899, 18.876], [10.446, 9.149, 20.21], [3.559, 5.847, 23.925], [6.546, 5.55, 16.414], [8.807, 8.249, 21.916], [5.31, 0.274, 22.108], [0.853, 9.663, 16.381], [7.777, 9.264, 14.591], [5.307, 5.524, 22.109], [4.887, 9.634, 18.609], [7.057, 9.66, 22.402], [0.465, 5.794, 13.546], [1.809, 6.994, 23.496], [0.118, 4.288, 14.751], [0.003, 5.393, 16.36], [8.547, 1.646, 16.768], [8.807, 0.273, 22.113], [9.619, 3.019, 17.964], [5.308, 1.745, 23.496], [4.023, 7.076, 17.258], [8.808, 1.746, 23.498], [5.307, 6.995, 23.498], [7.056, 5.848, 23.922], [3.392, 4.234, 20.252], [3.767, 10.219, 17.022], [7.098, 3.117, 16.95], [0.058, 0.598, 23.923], [1.809, 1.747, 23.496], [2.075, 9.216, 18.058], [0.39, 1.462, 20.11], [1.652, 8.148, 19.642], [7.056, 4.411, 22.398], [9.852, 8.821, 17.556], [0.059, 4.411, 22.397], [3.463, 1.194, 20.032], [9.974, 0.508, 15.685], [2.641, 9.479, 15.445], [6.949, 4.752, 18.309], [1.811, 5.525, 22.106], [2.865, 2.793, 16.701], [3.554, 8.288, 23.868], [8.807, 2.999, 21.914], [0.065, 4.845, 18.304], [8.7, 5.636, 18.343], [10.497, 4.15, 20.25], [9.227, 0.594, 13.675], [3.902, 8.822, 13.646], [2.756, 6.799, 14.477], [6.948, 3.667, 12.555], [7.401, 7.395, 12.909], [3.557, 5.661, 18.764], [5.611, 1.333, 19.534], [7.192, 4.033, 15.037], [4.459, 1.599, 17.307], [1.857, 3.472, 15.155], [5.608, 5.953, 19.23], [7.386, 7.952, 18.494], [5.216, 10.071, 15.444], [1.425, 6.332, 18.867], [4.484, 6.103, 15.634], [4.063, 4.466, 17.123], [8.565, 7.196, 16.35], [1.797, 10.368, 11.85], [5.481, 7.434, 14.631], [6.913, 9.653, 20.318]]}, "structure_after_r2SCAN": {"cell_angstrom": [10.5, 10.5, 29.0], "elements": "Si O O O O O O O O O Si Si O Si O O O O O Si O O Si Si Si O O Si O O O O O Si Si Si Si O O O Si O Si O O Si O Si O O O O O O O Si Si O O Si O Si Si O O Si O O O O O Si Hf Hf O Hf Hf O O O Hf O Hf O O O O O O O O O O O Hf Hf O O O O O O O O O O O Hf O O O Hf O Hf Hf O Hf O O Hf O Hf Hf O O Hf O O Hf O O Hf Hf O Hf O O O Hf O Hf O O Hf O O Zr La O O La Zr La Zr O O O O O O Zr O La O O O", "tags": "0100100000001111101000011001101000111101010101101010101100100110000111101112121222122222222111221122211212211212121112121222111221112121111212211111111111111111111111", "positions_angstrom": [[1.001, 0.464, 6.07], [0.492, 9.019, 9.995], [0.733, 9.462, 5.444], [10.414, 1.648, 5.729], [5.511, 8.584, 11.985], [9.079, 9.995, 8.408], [3.467, 5.588, 7.283], [7.79, 6.24, 5.082], [2.524, 7.428, 5.457], [0.857, 7.606, 7.395], [3.625, 1.691, 6.534], [9.263, 5.832, 5.665], [9.075, 2.685, 14.794], [6.696, 10.112, 15.223], [7.633, 2.445, 10.003], [8.237, 5.359, 14.292], [8.87, 6.567, 11.379], [1.061, 4.887, 7.632], [1.427, 7.79, 12.452], [0.24, 6.236, 8.025], [2.949, 3.075, 7.021], [9.174, 3.035, 7.762], [0.988, 7.881, 5.793], [9.248, 5.361, 10.458], [3.589, 2.966, 10.484], [4.939, 6.402, 5.134], [7.831, 2.153, 5.704], [1.111, 1.254, 11.515], [10.529, 5.971, 9.611], [4.55, 7.909, 7.215], [4.691, 1.944, 9.868], [6.599, 3.22, 7.762], [0.977, 0.293, 7.676], [2.572, 4.368, 7.895], [5.496, 4.41, 12.498], [0.088, 10.325, 9.019], [1.252, 6.82, 13.849], [7.261, 9.118, 10.26], [10.41, 6.859, 5.073], [5.777, 5.861, 12.011], [3.802, 6.824, 6.25], [0.312, 1.761, 12.84], [9.294, 2.764, 6.138], [8.116, 4.864, 9.375], [5.089, 1.95, 5.866], [5.67, 8.685, 10.425], [2.999, 4.042, 9.42], [7.906, 3.385, 8.739], [2.33, 2.206, 11.128], [3.947, 0.714, 7.768], [7.24, 10.143, 16.75], [9.305, 6.053, 7.289], [0.2, 1.031, 10.142], [6.349, 5.993, 7.244], [4.308, 3.681, 11.72], [8.093, 2.856, 11.494], [7.565, 9.588, 8.738], [6.233, 4.165, 5.308], [9.828, 9.428, 12.461], [6.339, 5.727, 5.638], [6.504, 0.295, 8.512], [4.972, 0.604, 8.995], [0.665, 9.024, 11.65], [2.498, 0.951, 5.623], [7.126, 8.416, 7.719], [6.422, 2.822, 6.175], [9.533, 4.225, 5.413], [9.346, 3.932, 11.386], [5.547, 7.33, 9.534], [8.293, 1.423, 12.143], [4.613, 9.801, 9.897], [5.906, 7.376, 7.95], [2.005, 2.003, 19.67], [9.25, 2.049, 19.661], [1.995, 0.692, 16.752], [8.806, 6.42, 23.228], [5.573, 7.673, 19.066], [1.802, 7.674, 21.644], [1.84, 3.165, 17.955], [1.806, -0.301, 21.839], [3.555, 9.086, 22.128], [5.305, 7.674, 21.646], [8.657, 8.972, 18.953], [0.058, 5.27, 23.652], [3.555, 2.463, 23.599], [8.805, 4.947, 21.842], [0.055, 7.71, 23.601], [5.304, 2.423, 21.643], [7.051, 2.462, 23.598], [7.055, 7.712, 23.604], [3.556, 0.023, 23.652], [7.253, 1.099, 14.734], [3.549, 7.143, 19.68], [0.353, 7.684, 14.935], [3.556, 3.835, 22.128], [0.055, 9.084, 22.13], [5.272, 4.281, 14.141], [7.273, 3.088, 19.652], [0.056, 2.461, 23.597], [7.054, 0.022, 23.657], [1.806, 2.424, 21.643], [8.391, 0.498, 18.668], [10.427, 8.658, 19.97], [3.556, 5.272, 23.655], [6.59, 5.276, 16.291], [8.804, 7.674, 21.646], [5.307, -0.302, 21.838], [0.818, 9.405, 16.212], [7.725, 9.216, 14.309], [5.304, 4.949, 21.839], [4.856, 9.378, 18.362], [7.055, 9.085, 22.132], [0.622, 5.429, 13.364], [1.807, 6.419, 23.226], [0.288, 3.7, 14.257], [0.1, 4.738, 16.001], [8.464, 1.334, 16.598], [8.804, -0.302, 21.843], [9.605, 2.618, 17.729], [5.306, 1.17, 23.226], [4.464, 6.928, 17.263], [8.805, 1.17, 23.228], [5.305, 6.42, 23.228], [7.054, 5.273, 23.652], [3.417, 3.741, 19.982], [3.728, 9.986, 16.826], [7.116, 2.874, 16.788], [0.056, 0.022, 23.653], [1.806, 1.171, 23.226], [2.058, 8.857, 17.822], [0.36, 0.948, 19.799], [1.641, 7.723, 19.362], [7.054, 3.835, 22.128], [9.814, 8.562, 17.334], [0.056, 3.835, 22.127], [3.434, 0.734, 19.775], [9.936, 0.266, 15.537], [2.578, 9.241, 15.266], [7.069, 4.456, 18.153], [1.808, 4.949, 21.836], [2.931, 2.513, 16.43], [3.551, 7.713, 23.598], [8.804, 2.424, 21.644], [0.149, 4.397, 17.954], [8.847, 5.308, 18.096], [10.567, 3.647, 19.972], [9.108, 0.469, 13.6], [3.8, 8.64, 13.45], [2.795, 6.589, 14.377], [6.914, 3.5, 12.466], [7.385, 7.297, 12.801], [3.575, 5.236, 18.648], [5.622, 0.931, 19.384], [7.222, 3.8, 14.854], [4.476, 1.368, 17.089], [2.018, 2.986, 14.772], [5.624, 5.493, 19.078], [7.413, 7.545, 18.156], [5.096, 9.921, 15.168], [1.463, 5.929, 18.542], [4.604, 5.971, 15.532], [3.893, 4.326, 16.843], [8.697, 6.8, 16.148], [1.745, 10.263, 11.889], [5.5, 7.307, 14.489], [6.878, 9.16, 20.033]]}, "run_times": ["melt and quench of 2 cells with the learned potential PET-MAD, 64 runs (166 atoms): 2,901 to 5,282 s each on 4 vCPUs (AMD EPYC, Intel Xeon).", "r²SCAN relaxation, 128 runs (166 atoms): 140 to 1,942 s each on 16 vCPUs (AMD EPYC, Intel Xeon).", "HSE06 single point, 4 runs (166 atoms): 425 to 568 s each on 16 vCPUs (AMD EPYC)."]}